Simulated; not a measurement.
{"formula": "Y5Bi4P", "space_group": "I4/m", "property": "orbital make-up of the electronic states", "method": {"name": "r²SCAN+rVV10, with Löwdin's projections of the states", "program": "our DFT code", "known_error": "In our tests on 61 crystals, our DFT code and VASP agreed within 0.05 eV on a centre and 1 point on a share nine times in ten, but another choice of orbitals often changes a share by 10 to 60% of itself, and typically moves a centre by 0.1 eV, or by 0.3 for an early metal's d and 0.7 for a metal's p."}, "notes": ["Our DFT code projects the states on free atoms' orbitals, made orthogonal by Löwdin's method, and our own script averages over energy, so counts and shares are approximate.", "A shell's centre is the mean energy of the middle 80% of its filled states, over all its element's atoms, and its marks are the means around their 10% and 90% points. Its count includes its share of the bonds, so a formally empty shell has one too.", "Energies are from the Fermi level, and states are counted down to −17 eV. A shell may have gaps between its marks, so its centre is a mean and needn't be a level. Weight in a distant band can pull a mark far out, and the centre too.", "Densities of states are of both spins, and are converged to about 5%, except beside narrow peaks and in dips. Those at the Fermi level are averaged over about 0.1 eV, so beside a steep edge they take in its tail.", "The rest of the states lies in shells that aren't named, such as most elements' outer s, or in no orbital, as between the atoms. Most metals' empty p shells aren't projected on, so their neighbours' counts and shares take in part of that weight.", "The d shell of Y is wide enough to take in part of the neighbours' states, so its weight in the filled states and at the Fermi level can be too high.", "These states are calculated without spin–orbit coupling, which would split Bi 6p."], "values": {"filled_shells": {"Y 4d": {"electrons_per_atom": 1.9, "centre_eV": null, "lower_mark_eV": null, "upper_mark_eV": -1.1}, "Bi 6s": {"electrons_per_atom": 1.6, "centre_eV": -10.8, "lower_mark_eV": -11.2, "upper_mark_eV": -10.2}, "Bi 6p": {"electrons_per_atom": 3.9, "centre_eV": -2.25, "lower_mark_eV": -3.7, "upper_mark_eV": -1.0}, "P 3p": {"electrons_per_atom": 4.1, "centre_eV": -2.71, "lower_mark_eV": -3.8, "upper_mark_eV": -1.8}}, "states_at_the_fermi_level_per_eV_per_atom": 0.13, "mean_states_per_eV_per_atom_in_ranges_from_the_fermi_level": {"−1.5 to 0 eV": 0.39, "−0.3 to 0 eV": 0.11, "0 to 0.3 eV": 0.14, "0 to 1.5 eV": 0.32}, "shares_at_the_fermi_level_percent": {"Y 4d": 60, "Bi 6p": 33, "P 3p": 4, "the rest": 3}, "states_at_the_fermi_level_per_eV_per_atom_of_its_element": {"Y 4d": 0.15, "Bi 6s": 0.001, "Bi 6p": 0.1, "P 3p": 0.046}}, "structure": {"cell": {"a": 9.742, "c": 6.197}, "sites": [["Y", "2a", 0, 0, 0], ["Y", "8h", 0.2201, 0.4034, 0], ["Bi", "8h", 0.0933, 0.697, 0], ["P", "2b", 0, 0, 0.5]], "relaxed_in": "r²SCAN+rVV10", "starting_structure": "a calculated one from the Alexandria database"}, "ground_state": {"method": "r²SCAN+rVV10", "program": "our DFT code", "energy_above_hull_meV_per_atom": 50, "magnetic_order": "none"}, "notes_on_the_results": {"notes": ["Part of Y 4d lies far down, among the s bands, which pull its lower mark down to −8.2 eV, and can pull its centre too, which comes out at −2.52 eV, so neither is given as a value.", "Within 1.5 eV of the Fermi level the density of states, per eV and atom and averaged over about 0.1 eV, is highest (0.93) at the lower end of that range. Within 1.5 eV of the Fermi level it is lowest (0.11) at −0.20 eV.", "The remaining notes are on the crystal's structure and ground state.", "Spin–orbit coupling takes the ground state's density of states at the Fermi level from 0.13 to 0.16 per eV per atom."]}, "run_times": {"this_property": ["Our DFT code, r²SCAN+rVV10 single point with density of states (10 atoms, 7×7×7 k-mesh, 13×13×13 k-mesh for the density of states): 41 s on 16 vCPUs (AMD EPYC)."]}}